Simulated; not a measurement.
{"formula": "Bi2Se3", "space_group": "R-3m", "property": "a dopant's or impurity's charge states, levels and formation energy", "of": {"defect": "C on Bi's site"}, "series": ["Guests on Bi's site in Bi2Se3 (R-3m)", "C on Bi's site in different crystals"], "results": {"r²SCAN+rVV10": {"method": {"name": "r²SCAN+rVV10 supercell at one k-point, searched from several starting structures in PBEsol, corrected for its size, and set against HSE06's band edges, with the energies of the states that are stable or nearly so from a larger supercell of 95 atoms at four k-points", "program": "VASP 6.6.1 for the supercells and the alignment of the band edges, and our DFT code for the host's permittivities, gap in HSE06 and competing phases, with our own scripts for the search, the relaxations and the size correction", "known_error": "As it's run here, 23 levels of single acceptors were 0.20 eV from measured ones on average, or 48% of their mean depth, and mostly too deep. It gave no value for 1 more, which may be the harder ones. For impurities of all sorts it missed our pass mark in Ge, since it lacked over a fifth of the levels and it often mistook the change from one guest to another: 29 levels were 24% of the gap off on average, and mostly too high. The tests of the method as it's run here weren't blind: the calculation, and our rules for which values count, were refined after results on those cases had been seen, though nothing was fitted to them. With earlier builds and no larger supercell, a blind test missed our pass mark on 15 acceptors, whose depths were 0.20 eV from measured ones on average (75% of the mean depth), and mostly too large. Formation energies were checked only for 8 interstitial 3d metals in Si, and were 0.43 eV (16%) from measured ones on average, and mostly too low.", "formation_energies": "They are VASP's, all shifted by under 0.01 eV, which is our DFT code's difference from it on single points at a charge of +1, each with its own elements. That is because VASP's PAW files here are lighter."}, "values": {"host_band_gap_in_HSE06_eV": 0.81, "stable_charges": [1, 0], "transition_levels": [{"charges": "+1/0", "rests_on": "a hydrogen-like model with r²SCAN's band mass", "above_valence_band_eV": 0.81, "below_conduction_band_eV": 0.0, "kind": "shallow donor"}], "formation_energy_with_fermi_level_at_valence_band_top_eV": {"+1": 2.75, "0": 3.56}, "formation_energy_with_fermi_level_in_mid_gap_eV": 3.16, "growth_for_these_energies": {"favours_the_defect": "most", "chemical_potentials_from_elements_at_0_K_eV": {"C": 0.0, "Bi": -1.09}, "in_equilibrium_with": ["elemental C", "elemental Se"]}}, "bader_charges": {"method": "Bader's partition of r²SCAN+rVV10's density in our DFT code, on VASP's structures and spins, in units of e. They are usually much smaller than formal charges.", "by_the_cell's_charge": {"+1": {"guest": -0.59, "atom_that_it_replaces": 1.11, "nearest_neighbours": [{"element": "Se", "count": 3, "mean_charge": -0.06, "in_the_perfect_crystal": -0.66}]}}}, "second_code": {"method": "Our DFT code repeated the stable states in r²SCAN+rVV10 as single points on VASP's structures and spins, with its own PAW files and its own energies of the elements. It then searched each for a lower electronic state, with the spin free and the atoms held. The structures, the band edges, any change in a larger supercell and any hydrogen-like estimate are taken from the first calculation, so those aren't checked.", "formation_energy_from_the_elements_in_mid_gap": {"VASP_eV": 4.25, "dft_eV": 4.25, "difference_as_percent": -0.1}, "search_by_charge": {"+1": "It found no state more than 0.05 eV lower."}}}, "HSE06": {"method": {"name": "HSE06 supercell at one k-point, with the atoms relaxed from where r²SCAN+rVV10 left them after a search in PBEsol, and corrected for its size, with r²SCAN+rVV10's changes of energy in a larger supercell of 95 atoms at four k-points", "program": "Our DFT code, after the semilocal runs in VASP 6.6.1, with our own scripts for the search, the relaxations and the size correction", "known_error": "As it's run here, 22 levels of single acceptors were 0.12 eV from measured ones on average, or 29% of their mean depth. It gave no value for 2 more, which may be the harder ones. For impurities of all sorts it missed our pass mark in Ge, since it lacked over a fifth of the levels and it often mistook the change from one guest to another: 30 levels were 24% of the gap off on average, and mostly too high. The tests of the method as it's run here weren't blind: the calculation, and our rules for which values count, were refined after results on those cases had been seen, though nothing was fitted to them."}, "values": {"host_band_gap_eV": 0.84, "stable_charges": [1, 0], "transition_levels": [{"charges": "+1/0", "rests_on": "a hydrogen-like model with r²SCAN's band mass", "above_valence_band_eV": 0.84, "below_conduction_band_eV": 0.0, "kind": "shallow donor"}]}}, "DD-RSH-CAM": {"method": {"name": "DD-RSH-CAM supercell at one k-point, with the atoms relaxed from where r²SCAN+rVV10 left them after a search in PBEsol, and corrected for its size, with r²SCAN+rVV10's changes of energy in a larger supercell of 95 atoms at four k-points", "program": "Our DFT code, after the semilocal runs in VASP 6.6.1, with our own scripts for the search, the relaxations and the size correction", "known_error": "As it's run here, 20 levels of single acceptors were 0.53 eV from measured ones on average, or 122% of their mean depth, and mostly too deep. We count that as a miss. It gave no value for 4 more, which may be the harder ones. For impurities of all sorts it missed our pass mark in Ge, since it lacked over a fifth of the levels and it often mistook the change from one guest to another: 30 levels were 23% of the gap off on average, and mostly too high. The tests of the method as it's run here weren't blind: the calculation, and our rules for which values count, were refined after results on those cases had been seen, though nothing was fitted to them."}, "values": {"host_band_gap_eV": 0.75, "stable_charges": [1, 0], "transition_levels": [{"charges": "+1/0", "rests_on": "a hydrogen-like model with r²SCAN's band mass", "above_valence_band_eV": 0.75, "below_conduction_band_eV": 0.0, "kind": "shallow donor"}]}}}, "agreement": "The functionals r²SCAN+rVV10, HSE06 and DD-RSH-CAM agree that this defect can turn positive (a donor level), and that it is stable at a charge of +1 and 0. A level counts here however deep it is, and needn't dope the crystal. The one level that can be compared is (+1/0): r²SCAN+rVV10, HSE06 and DD-RSH-CAM make it shallow by the same hydrogen-like model, and differ by under 1% of the gap. These results aren't independent: the hybrids start from r²SCAN+rVV10's structures and spins, or from each other's, and try no other charge, and r²SCAN+rVV10 takes HSE06's band edges.", "formation_energy_from_the_elements_in_mid_gap": {"about": "The guest comes from its element at 0 K, and any atom that it replaces returns to its own, so no compound limits their chemical potentials. The Fermi level is in the middle of HSE06's gap, and each method has its own lowest charge there. The elements have r²SCAN's structures and magnetic orders in each method, but for weak moments and moves worth under 0.05 eV, and any change that r²SCAN found in a larger supercell is added in each. Unless it's noted otherwise, the r²SCAN and rev-vdW-DF2 values are VASP's, shifted by our DFT code's difference from it on single points in r²SCAN. The HSE06 value comes from the same code and supercells as its levels, with no dispersion forces. The rev-vdW-DF2 value comes from single points in VASP on r²SCAN's structures and spins, at each charge within 0.5 eV of the lowest in r²SCAN. HSE06's and rev-vdW-DF2's formation energies haven't been checked against measurements.", "r²SCAN+rVV10": {"program": "VASP, shifted towards our DFT code", "charge": 1, "energy_eV": 4.25}, "HSE06": {"program": "our DFT code", "charge": 1, "energy_eV": 3.98, "by_charge_with_fermi_level_at_valence_band_top_eV": {"+1": 3.56}}, "rev-vdW-DF2": {"program": "VASP, shifted towards our DFT code", "charge": 1, "energy_eV": 4.11}, "agreement": {"on_the_sign": "they agree", "spread_eV": 0.27, "spread_as_percent_of_the_mean_size": 7}}, "explaining_quantities": {"about": "These are for the first supercell, and the charges that came out stable, except those whose energy is only an estimate. Each functional relaxes from the last one's structure, and stops once it's predicted to gain under 8 meV more (16 in r²SCAN, after its first step), so distances may be a few hundredths of an Å off its own minimum, or still the last one's. One k-point can split bonds that should be equal, by as much as 6% for a soft centre in a narrow gap, and so a splitting of that size doesn't show a real distortion. A guest's move off its site may be false too. Orbitals are Kohn–Sham ones at the supercell's one k-point, which misses the band edges, and count from that functional's own valence-band top with no correction for the cell's charge, so they aren't transition levels. The nearest atoms needn't all be bonded.", "host_band_edges_on_r²SCAN+rVV10's_structure_with_the_mean_potentials_aligned": {"r²SCAN+rVV10": {"valence_band_top_eV": 0.0, "conduction_band_bottom_eV": 0.59}, "HSE06": {"valence_band_top_eV": -0.17, "conduction_band_bottom_eV": 0.64}}, "host_static_permittivity_in_r²SCAN_principal_values": [14.5, 81.7, 81.7], "r²SCAN+rVV10": {"moments_and_shares": "within VASP's atomic spheres", "nearest_atoms_of_the_replaced_atom_Å": {"Se": [2.84, 2.85, 2.86, 3.07, 3.07, 3.07]}, "by_charge": {"+1": {"nearest_atoms_Å": {"Se": [1.86, 1.87, 1.87, 3.95, 3.95, 3.97]}, "guest_off_its_site_Å": 1.22, "largest_move_of_a_host_atom_Å": 0.59, "the_cell's_moment_μB": 0, "highest_filled_orbital": {"eV": -0.35, "percent_on_the_guest": 0}, "lowest_empty_orbital": {"eV": 0.81, "percent_on_the_guest": 14}}}}, "HSE06": {"moments_and_shares": "Hirshfeld's and Voronoi's, in our DFT code", "nearest_atoms_of_the_replaced_atom_Å": {"Se": [2.84, 2.84, 2.85, 3.06, 3.06, 3.07]}, "by_charge": {"+1": {"nearest_atoms_Å": {"Se": [1.86, 1.86, 1.86, 3.98, 4.0, 4.01]}, "guest_off_its_site_Å": 1.21, "largest_move_of_a_host_atom_Å": 0.59, "the_cell's_moment_μB": 0, "highest_filled_orbital": {"eV": -0.34, "percent_on_the_guest": 0}, "lowest_empty_orbital": {"eV": 1.24, "percent_on_the_guest": 10}}}}, "DD-RSH-CAM": {"moments_and_shares": "Hirshfeld's and Voronoi's, in our DFT code", "nearest_atoms_of_the_replaced_atom_Å": {"Se": [2.84, 2.84, 2.86, 3.07, 3.07, 3.07]}, "by_charge": {"+1": {"nearest_atoms_Å": {"Se": [1.85, 1.86, 1.86, 3.96, 3.98, 3.99]}, "guest_off_its_site_Å": 1.22, "largest_move_of_a_host_atom_Å": 0.59, "the_cell's_moment_μB": 0, "highest_filled_orbital": {"eV": -0.36, "percent_on_the_guest": 0}, "lowest_empty_orbital": {"eV": 1.11, "percent_on_the_guest": 10}}}}}, "structure": {"host": {"relaxed_in": "r²SCAN+rVV10", "relaxed_by": "our DFT code", "cell": {"a": 4.145, "c": 29.28}, "sites": [["Bi", "6c", 0, 0, 0.3994], ["Se", "3a", 0, 0, 0], ["Se", "6c", 0, 0, 0.2143]], "starting_structure": "a measured one from the Crystallography Open Database"}, "defect_in_r²SCAN+rVV10": {"supercell_vectors_Å": [[-10.362, 3.589, 0.0], [-4.145, -4.786, -9.76], [-6.217, -5.982, 9.76]], "the_16_nearest_atoms_from_the_guest_by_charge_Å": {"+1": [["Se", -1.61, -0.92, 0.2], ["Se", 0.03, 1.86, 0.18], ["Se", 1.61, -0.94, 0.18], ["Se", 0.07, -2.39, 3.14], ["Se", -2.06, 1.18, 3.16], ["Se", 2.1, 1.19, 3.16], ["Se", -2.06, 1.22, -3.2], ["Se", 0.04, -2.45, -3.18], ["Se", 2.12, 1.22, -3.2], ["Bi", -2.13, 3.47, -1.26], ["Bi", 4.11, 0.13, -1.28], ["Bi", -1.93, -3.62, -1.3], ["Bi", -4.17, 0.09, -1.29], ["Bi", 2.0, -3.67, -1.28], ["Bi", 2.2, 3.56, -1.34], ["Bi", 0.06, 0.0, 4.66]]}}}, "notes": {"on all the methods": ["Charges from +1 to −1 were calculated, in a supercell of 50 atoms whose images lie 11.0 Å apart. There, at one mean-value k-point, away from Γ, VASP relaxed 52 defect structures with PBEsol, and then, with r²SCAN+rVV10, the best at each charge that the defect held. A relaxation stops, often at its first step in the second functional, once it is predicted to gain under 4 meV more in the first or 8 meV in the second (16 after its first step), and that gain is counted. One that runs out of steps may have up to 50 meV left. The size correction (after Kumagai and Oba) uses a static permittivity of 15 to 82 by axis. Of the structures in PBEsol, 36 began from random distortions, at charges of +1, 0 and −1, and one of these came to no usable end. Where PBEsol left other forms near the best there, the lowest few were relaxed in r²SCAN+rVV10 too. That stage found no clearly lower state that is counted.", "Only the nearest neighbours are listed, so longer bonds may be left out.", "Every value leaves out spin–orbit coupling, which in r²SCAN+rVV10 narrows the host's gap by 0.55 eV (91%).", "The host was relaxed with its symmetry kept. On a coarser k-mesh that both codes took, VASP's gap with the supercell's PAW files differs from our DFT code's in HSE06 by +0.001 eV (+0.1%), and in DD-RSH-CAM by +0.022 eV (+3.0%).", "DD-RSH-CAM's share of exact exchange comes from the electronic permittivity in r²SCAN, and wasn't made self-consistent. Fitted to the screening in the random-phase approximation on r²SCAN's bands, its inverse range is 1.19 Å⁻¹.", "Spin–orbit coupling closes the host's gap in r²SCAN, or nearly does, and may invert its bands, so that gap's change may understate how far the edges move.", "The search can still miss a lower structure. In 91 settled defects of a random sample, twelve further random starting structures at each charge that they held lowered the least energy at some Fermi level by over 0.1 eV in 11, in r²SCAN's first supercell. The median of those falls was 0.4 eV (17% of the gap), and the largest 1.9 eV. Counting unstable charges too, 27 of 424 states fell by over 0.1 eV. This record's values include no such further random structures.", "To scale any error here, 0.1 eV is 12% of this crystal's gap in HSE06. The tests and other runs of ours that the methods' notes cite mostly used earlier builds of the programs."], "on r²SCAN+rVV10": ["Aligned by the mean electrostatic potential, HSE06's valence-band top lies 0.17 eV below r²SCAN+rVV10's, and its conduction-band bottom 0.05 eV above r²SCAN+rVV10's, whose gap is 0.59 eV with the supercell's settings. Unless it is said below, a deep level stays put while those edges move, so its depth changes by that edge's shift.", "With r²SCAN+rVV10, VASP also relaxed the states that are stable or nearly so in a larger supercell, of 95 atoms whose images lie 14.3 Å apart, and corrected them likewise. That changed their energies by +0.13 eV at +1, +0.08 eV at 0 and +0.12 eV at −1. In that cell they and the perfect crystal were last relaxed with four k-points in place of one, which by itself changed their energies by up to 0.11 eV, except that a state with a trapped or a widely spread carrier kept one, and takes that change from a state without it. The results include those changes, while the structures are the first cell's. Any other charge takes the change of the nearest one that was repeated. Counting from the valence-band top, the first cell alone gave (+1/0) shallow, under 0.01 eV from the conduction-band bottom by a hydrogen-like model. A still larger cell might move the formation energy by up to as much again, either way.", "The level (+1/0) is shallow: no deeper state of its electron was found by a search that began in PBEsol, and a hydrogen-like model with a calculated band mass of 0.17 free-electron masses binds it by under 0.01 eV.", "At a charge of +1, it has 3 Se at 1.87 Å, where Bi had 6 Se at 2.85 to 3.08 Å (of which 3 Se are now 3.99 to 4.03 Å away), and lies 1.2 Å off the site.", "With the Fermi level at the valence-band top, the formation energy is 4.65 eV at a charge of −1. By these runs that charge is never stable, and in a larger cell the defect may not keep it.", "The chemical potentials rest on energies at 0 K in r²SCAN+rVV10, by our DFT code, of the elements, the host and any competing phases, each relaxed within its symmetry and searched for lower magnetic states in small cells. Those phases were picked from lists of known and predicted crystals by earlier calculations and learned potentials' estimates, so one may have been missed. Unmeasured cells that seem to be only the host with a little of the guest weren't counted."], "on HSE06": ["Our DFT code then relaxed the perfect cell and three of the defect's structures in HSE06, on the same lattice but without dispersion forces. The perfect cell's atoms moved by up to 0.03 Å, which gained 0.04 eV, and the defect's structures were given the same moves beforehand. The valence-band top and the gap of 0.84 eV are HSE06's by our DFT code for the crystal's own cell, whose atoms were relaxed likewise, but on a k-mesh and with its symmetry kept. That widened the gap by 0.03 eV.", "At each structure's end our DFT code searched for a lower electronic state, with the net spin free. The atoms were held in that search, so it can miss a state that is lower only once they have moved. For the states that count it found none more than 0.03 eV lower.", "With r²SCAN+rVV10, VASP also relaxed the states that are stable or nearly so in a larger supercell, of 95 atoms whose images lie 14.3 Å apart, and corrected them likewise. That changed their energies by +0.13 eV at +1, +0.08 eV at 0 and +0.12 eV at −1. In that cell they and the perfect crystal were last relaxed with four k-points in place of one, which by itself changed their energies by up to 0.11 eV, except that a state with a trapped or a widely spread carrier kept one, and takes that change from a state without it. HSE06 wasn't run in that cell, and its energies at those charges are given the same changes. Any other charge takes the change of the nearest one that was repeated.", "As the Fermi level rises through the gap, the defect's charge goes from +1 to 0. (+1/0) is shallow: no deeper state of its electron was found, and a hydrogen-like model with a calculated band mass of 0.17 free-electron masses binds it by under 0.01 eV. No negative state was found to be stable in the gap (though the crossing (+1/−1) lies only 0.20 eV inside the conduction band).", "Counting from the valence-band top, the study from r²SCAN+rVV10's energies, in HSE06's gap of 0.81 eV on r²SCAN's structure, has (+1/0) shallow, under 0.01 eV from the conduction-band bottom by a hydrogen-like model.", "At a charge of +1, it has 3 Se at 1.86 Å, where Bi had 6 Se at 2.84 to 3.07 Å (of which 3 Se are now 4.01 to 4.04 Å away), and lies 1.2 Å off the site.", "The defect's own relaxation in HSE06 gained 0.03 eV at +1, 0.03 eV at 0 and 0.02 eV at −1.", "A shallow level's depth isn't the hybrid's own, since the model takes the mass and permittivity that the study in r²SCAN used."], "on DD-RSH-CAM": ["Our DFT code then relaxed the perfect cell and three of the defect's structures in DD-RSH-CAM, on the same lattice but without dispersion forces. The perfect cell's atoms moved by up to 0.02 Å, which gained 0.01 eV, and the defect's structures were given the same moves beforehand. The valence-band top and the gap of 0.75 eV are DD-RSH-CAM's by our DFT code for the crystal's own cell, whose atoms were relaxed likewise, but on a k-mesh and with its symmetry kept. That widened the gap by 0.02 eV. DD-RSH-CAM's share of exact exchange falls from 100% at short range to 6% at long range, which is the inverse of the crystal's electronic permittivity, and is half way between at 0.4 Å.", "At each structure's end our DFT code searched for a lower electronic state, with the net spin free. The atoms were held in that search, so it can miss a state that is lower only once they have moved. For the states that count it found none more than 0.03 eV lower.", "With r²SCAN+rVV10, VASP also relaxed the states that are stable or nearly so in a larger supercell, of 95 atoms whose images lie 14.3 Å apart, and corrected them likewise. That changed their energies by +0.13 eV at +1, +0.08 eV at 0 and +0.12 eV at −1. In that cell they and the perfect crystal were last relaxed with four k-points in place of one, which by itself changed their energies by up to 0.11 eV, except that a state with a trapped or a widely spread carrier kept one, and takes that change from a state without it. DD-RSH-CAM wasn't run in that cell, and its energies at those charges are given the same changes. Any other charge takes the change of the nearest one that was repeated.", "As the Fermi level rises through the gap, the defect's charge goes from +1 to 0. (+1/0) is shallow: no deeper state of its electron was found, and a hydrogen-like model with a calculated band mass of 0.17 free-electron masses binds it by under 0.01 eV. No negative state was found to be stable in the gap (though the crossing (+1/−1) lies only 0.15 eV inside the conduction band).", "Counting from the valence-band top, the study from r²SCAN+rVV10's energies, in HSE06's gap of 0.8 eV, has (+1/0) shallow, under 0.01 eV from the conduction-band bottom by a hydrogen-like model.", "At a charge of +1, it has 3 Se at 1.86 Å, where Bi had 6 Se at 2.85 to 3.08 Å (of which 3 Se are now 4.02 to 4.04 Å away), and lies 1.2 Å off the site.", "The defect's own relaxation in DD-RSH-CAM gained 0.03 eV at +1, 0.02 eV at 0 and 0.02 eV at −1.", "A shallow level's depth isn't the hybrid's own, since the model takes the mass and permittivity that the study in r²SCAN used."]}, "run_times": ["HSE06 single point, with a search for lower states, in our DFT code (50 atoms): 1,270 s on 8 vCPUs (Intel Xeon).", "HSE06 relaxation, with a search for lower states, in our DFT code, 4 runs (50 atoms): 335 to 1,354 s each on 8 vCPUs (AMD EPYC, Intel Xeon).", "HSE06 band edges of the host in our DFT code, 2 runs (5 atoms): 9 to 12 s each on 16 vCPUs (AMD EPYC).", "HSE06 relaxation of the host's own cell in our DFT code (5 atoms): 45 s on 8 vCPUs (Intel Xeon).", "DD-RSH-CAM single point, with a search for lower states, in our DFT code (50 atoms): 504 s on 8 vCPUs (AMD EPYC).", "DD-RSH-CAM relaxation, with a search for lower states, in our DFT code, 4 runs (50 atoms): 496 to 843 s each on 8 vCPUs (AMD EPYC).", "DD-RSH-CAM band edges of the host in our DFT code, 2 runs (5 atoms): 12 to 19 s each on 16 vCPUs (AMD EPYC).", "DD-RSH-CAM relaxation of the host's own cell in our DFT code (5 atoms): 32 s on 8 vCPUs (AMD EPYC).", "HSE06 single point of a reference in our DFT code, 2 runs (2 to 4 atoms): 16 to 22 s each on 8 vCPUs (AMD EPYC).", "r²SCAN+rVV10 single point, with a search for lower states, in our DFT code, 2 runs (50 atoms): 59 to 172 s each on 8 vCPUs (AMD EPYC, Intel Xeon).", "r²SCAN+rVV10 single point of a reference in our DFT code, 2 runs (2 to 4 atoms): 10 to 14 s each on 8 vCPUs (Intel Xeon)."]}